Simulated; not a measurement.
{"formula": "LiPd2Ge", "space_group": "Fm-3m", "property": "sound speeds, the Debye temperature, and rough estimates of the thermal conductivity", "method": {"name": "Christoffel's equation for sound, starting from the crystal as relaxed in vdW-DF3-opt2", "program": "VASP 6.6.1", "run_in": "vdW-DF3-opt2", "by_quantity": ["Debye temperature, longitudinal speed of sound, transverse speed of sound: vdW-DF3-opt2, from the elastic constants"], "in_general": "The elastic constants, from strained cells in the ground state's own method, give the speeds and the Debye temperature. Cahill's model gives the conductivity of a glass, and Slack's formula a rough one for the crystal, with no scattering calculated and the anharmonicity guessed from Poisson's ratio. In our test on 51 measured crystals, with r²SCAN's elastic constants, Slack's was typically off by a factor of 2.6, either way. The ground state's own program gives the stresses. Our own scripts fit the elastic constants to them, and apply the published formulas."}, "values": {"longitudinal_sound_speed_of_a_polycrystal_in_km/s": 4.41, "shear_sound_speed_of_a_polycrystal_in_km/s": 1.85, "Debye_mean_of_the_sound_speeds_in_km/s": 1.94, "highest_sound_speed_in_any_direction_in_km/s": 5.03, "lowest_sound_speed_in_any_direction_in_km/s": 0.91, "acoustic_impedance_of_a_polycrystal_in_MRayl": 39.0, "Debye_temperature_from_the_elastic_constants_in_K": 241, "least_lattice_thermal_conductivity_at_300_K_by_Cahill's_model_in_W/(m_K)": 0.72, "lattice_thermal_conductivity_at_300_K_by_Slack's_formula_in_W/(m_K)": null}, "structure": {"cell": {"a": 6.033}, "sites": [["Li", "4a", 0, 0, 0], ["Pd", "8c", 0.25, 0.25, 0.25], ["Ge", "4b", 0.5, 0.5, 0.5]], "relaxed_in": "vdW-DF3-opt2", "starting_structure": "a calculated one from the Materials Project"}, "notes_on_the_results": {"notes": ["Sound, from the elastic constants by VASP's vdW-DF3-opt2: in a polycrystal 4.41 km/s lengthwise and 1.85 in shear, from a bulk modulus of 131 GPa, a shear modulus of 30.2 GPa and a density of 8.85 g/cm³. Its acoustic impedance is 39.0 MRayl.", "The three waves' speeds in km/s are 4.00, 2.80 and 2.80 along a. Over all directions they range from 0.91 to 5.03.", "Debye temperature: 241 K, from a mean speed of 1.94 km/s, which is over the single crystal's directions and weights the slowest waves most.", "Cahill's model gives 0.72 W/(m K) at 300 K for the conductivity that its lattice would have as a glass, which is roughly the least that it could have.", "In vdW-DF3-opt2 it is a metal, whose electrons carry and scatter heat, so Slack's estimate is left out."]}, "run_times": {"this_calculation": ["The learned potential PET-OMat, finite-difference Hessian to precondition DFT's relaxation, 2 runs (4 atoms): 9 to 10 s each on 4 vCPUs (Intel Xeon).", "VASP, vdW-DF3-opt2 relaxation in a fixed cell for the elastic constants, 2 runs (4 atoms, 17×17×17 k-mesh, 2 steps): 5.7 to 6.0 min each on 16 vCPUs (AMD EPYC).", "Together these used 3.1 vCPU-hours."]}}